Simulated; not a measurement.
{"formula": "S", "space_group": "Fddd", "property": "spin–orbit splittings at the band edges", "method": {"name": "r²SCAN with spin–orbit coupling", "program": "dft", "known_error": "In our tests on 11 semiconductors with no atom heavier than tellurium, r²SCAN's split-off energies were typically 5% under the measured ones (in Carrier and Wei, arXiv:cond-mat/0403409), while its gaps are usually too narrow, and its spin splittings have had only one test against measurement (Sakano et al., arXiv:1205.3005)."}, "notes": ["The bands, and so the gap, were made self-consistent with spin–orbit coupling, with no atom moved.", "The crystal has an inversion, which with time reversal keeps every level twofold, so no band's spins are split.", "Coordinates of k are in the reciprocal axes of the conventional cell.", "The remaining notes are on the crystal's structure and ground state.", "In a crystal of molecules, the gap in r²SCAN+rVV10 was typically 35 to 45% narrower than by G₀W₀ in our tests."], "values": {"r²SCAN_gap_without_the_coupling_eV": 2.24, "r²SCAN_gap_with_the_coupling_eV": 2.24, "valence_top_at": "Γ", "conduction_bottom_at": "near k = (0.92, 0, 0)", "valence_spin_splitting_meV": 0, "valence_spin_splitting_coefficient_α_eV_Å": 0, "conduction_spin_splitting_meV": 0, "conduction_spin_splitting_coefficient_α_eV_Å": 0}, "measured": ["Measured: band gap 2.5 eV.", "Measured: band gap 2.6 eV (native sulfur, approximate)."], "structure": {"origin_choice": 2, "cell": {"a": 10.345, "b": 12.696, "c": 24.438}, "sites": [["S", "32h", 0.0337, 0.2839, 0.4241], ["S", "32h", 0.0354, 0.0899, 0.8801], ["S", "32h", 0.0444, 0.2664, 0.0031], ["S", "32h", 0.1052, 0.0458, 0.6997]], "relaxed_in": "r²SCAN+rVV10", "starting_structure": "a measured one from the Crystallography Open Database"}, "ground_state": {"method": "r²SCAN+rVV10", "program": "dft", "energy_above_hull_meV_per_atom": 0, "magnetic_order": "none"}, "notes_on_the_results": {"notes": ["Without the coupling, neither edge is a threefold level that lies clear of the other bands, so no split-off energy is given."]}, "run_times": {"this_property": ["r²SCAN single point (32 atoms, 15 k-points): 12 s on 4 vCPUs (AMD EPYC).", "r²SCAN single point (32 atoms, 63 k-points): 9 s on 16 vCPUs (AMD EPYC).", "r²SCAN single point with band energies, 3 runs (32 atoms, 15 k-points): from 8 s (bands at 15 k-points) to 17 s (bands at 42 k-points) on 16 vCPUs (AMD EPYC), summing to 33 s.", "r²SCAN+SOC single point with band energies (32 atoms, 15 k-points, with a search for the band edges over many further k-points): 22 s on 16 vCPUs (AMD EPYC).", "Together these used 18 vCPU-minutes."]}}